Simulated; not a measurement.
{"formula": "Sr2Au4Zn3Si", "space_group": "P-4m2", "property": "plasma frequency and Fermi velocity", "method": {"name": "r²SCAN", "program": "The DFT code and BoltzTraP2 26.3.1", "known_error": "In our tests on 28 metals, its plasma frequencies missed the measured ones by 13% in the median and were mostly too high, most of all in the magnets Fe and FeSn, at 1.7 and 2.6 times the measured."}, "notes": ["BoltzTraP2 interpolated the bands from 252 irreducible k-points. The sums over the Fermi surface are at 300 K, without spin–orbit coupling. The plasma frequency is Drude's, unscreened. All electrons are taken to have one mean free path λ, which isn't calculated. Correlations that make electrons heavier are left out."], "values": {"plasma_frequency_eV": 4.26, "rms_fermi_velocity_1e5_m_per_s": 6.9, "resistivity_times_mean_free_path_1e-16_ohm_m2": 20.0, "lowest_plasma_frequency_eV": 2.91, "highest_plasma_frequency_eV": 4.8, "resistivity_times_mean_free_path_along_best_axis_1e-16_ohm_m2": 15.6, "resistivity_times_mean_free_path_along_worst_axis_1e-16_ohm_m2": 46.4}, "structure": {"cell": {"a": 4.536, "c": 10.147}, "sites": [["Sr", "2g", 0, 0.5, 0.251], ["Au", "1a", 0, 0, 0], ["Au", "1b", 0.5, 0.5, 0], ["Au", "2g", 0, 0.5, 0.6189], ["Zn", "1c", 0.5, 0.5, 0.5], ["Zn", "2g", 0, 0.5, 0.8725], ["Si", "1d", 0, 0, 0.5]], "relaxed_in": "r²SCAN", "starting_structure": "a calculated one from the Alexandria database"}, "ground_state": {"method": "r²SCAN", "program": "dft", "energy_above_hull_meV_per_atom": 27, "magnetic_order": "none"}, "notes_on_the_results": {"notes": ["The plasma frequency is 4.80 eV in the ab plane and 2.91 along c, with a root mean square of 4.26. On their own k-mesh, these sums have 0.30 states per eV and atom at the Fermi level.", "The resistivity times λ is 15.6 × 10⁻¹⁶ Ω m² in the ab plane and 46.4 along c, with a harmonic mean of 20.0."]}, "run_times": {"this_property": ["r²SCAN single point with band energies (10 atoms, 216 k-points, bands at 50 k-points): 28 s on 4 vCPUs (AMD EPYC).", "r²SCAN single point with band energies, 4 runs (10 atoms, 216 k-points): from 18 s (bands at 105 k-points) to 32 s (bands at 320 k-points) on 16 vCPUs (AMD EPYC), summing to 1.7 min.", "BoltzTraP2, band interpolation and Boltzmann transport, 3 runs (10 atoms, 8 bands): from 6 s (50 irreducible k-points) to 8 s (252 irreducible k-points) on 4 vCPUs (Intel Xeon), summing to 22 s.", "Together these used 30 vCPU-minutes."]}}